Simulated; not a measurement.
{"formula": "Ca2Ni4PtGe3", "space_group": "P-4m2", "property": "orbital make-up of the electronic states", "method": {"name": "r²SCAN, with Löwdin's projections of the states", "program": "our DFT code", "known_error": "In our tests on 61 crystals, our DFT code and VASP agreed within 0.05 eV on a centre and 1 point on a share nine times in ten, but another choice of orbitals often changes a share by 10 to 60% of itself, and typically moves a centre by 0.1 eV, or by 0.3 for an early metal's d and 0.7 for a metal's p."}, "notes": ["Our DFT code projects the states on free atoms' orbitals, made orthogonal by Löwdin's method, and our own script averages over energy, so counts and shares are approximate.", "A shell's centre is the mean energy of the middle 80% of its filled states, over all its element's atoms, and its marks are the means around their 10% and 90% points. Its count includes its share of the bonds, so a formally empty shell has one too.", "Energies are from the Fermi level, and states are counted down to −12 eV, or −17 for Ge 4s and Ge 4p. A shell may have gaps between its marks, so its centre is a mean and needn't be a level. Weight in a distant band can pull a mark far out, and the centre too.", "Densities of states are of both spins, and are converged to about 5%, except beside narrow peaks and in dips. Those at the Fermi level are averaged over about 0.1 eV, so beside a steep edge they take in its tail.", "The rest of the states lies in shells that aren't named, such as most elements' outer s, or in no orbital, as between the atoms. Most metals' empty p shells aren't projected on, so their neighbours' counts and shares take in part of that weight.", "The empty d shell of Ca is projected on for the shares, and not for the counts.", "The d shell of Ca is wide enough to take in part of the neighbours' states, so its weight at the Fermi level can be too high.", "These states are calculated without spin–orbit coupling, which would split Pt 5d."], "structure": {"cell": {"a": 4.05, "c": 9.879}, "sites": [["Ca", "2g", 0, 0.5, 0.2502], ["Ni", "1a", 0, 0, 0], ["Ni", "1b", 0.5, 0.5, 0], ["Ni", "2g", 0, 0.5, 0.6412], ["Pt", "1c", 0.5, 0.5, 0.5], ["Ge", "1d", 0, 0, 0.5], ["Ge", "2g", 0, 0.5, 0.8766]], "relaxed_in": "r²SCAN", "starting_structure": "a calculated one from the Alexandria database"}, "values": {"filled_shells": {"Ni 3d": {"electrons_per_atom": 8.9, "centre_eV": -1.98, "lower_mark_eV": -3.6, "upper_mark_eV": -0.8}, "Pt 5d": {"electrons_per_atom": 9.1, "centre_eV": -3.53, "lower_mark_eV": -5.0, "upper_mark_eV": -0.9}, "Ge 4s": {"electrons_per_atom": 1.6, "centre_eV": -9.14, "lower_mark_eV": -10.4, "upper_mark_eV": -4.2}, "Ge 4p": {"electrons_per_atom": 3.3, "centre_eV": -3.44, "lower_mark_eV": -5.4, "upper_mark_eV": -0.8}}, "states_at_the_fermi_level_per_eV_per_atom": 0.76, "mean_states_per_eV_per_atom_in_ranges_from_the_fermi_level": {"−1.5 to 0 eV": 0.97, "−0.3 to 0 eV": 0.84, "0 to 0.3 eV": 0.63, "0 to 1.5 eV": 0.47}, "shares_at_the_fermi_level_percent": {"Ni 3d": 48, "Ge 4p": 22, "Pt 5d": 10, "Ca 3d": 10, "Ge 4s": 2, "the rest": 8}, "states_at_the_fermi_level_per_eV_per_atom_of_its_element": {"Ca 3d": 0.38, "Ni 3d": 0.9, "Pt 5d": 0.76, "Ge 4s": 0.059, "Ge 4p": 0.56}}, "ground_state": {"method": "r²SCAN", "program": "our DFT code", "energy_above_hull_meV_per_atom": 89, "magnetic_order": "none"}, "notes_on_the_results": {"notes": ["Within 1.5 eV of the Fermi level the density of states, per eV and atom and averaged over about 0.1 eV, is highest (1.90) at the lower end of that range. Within 1.5 eV of the Fermi level it is lowest (0.34) at the upper end of that range."]}, "run_times": {"this_property": ["Our DFT code, r²SCAN single point with density of states, 2 runs (10 atoms, 324 k-points, 1,792-point k-mesh for the density of states): 26 to 38 s each on 16 vCPUs.", "Of these, the runs added for the analysis of the shells (methods run: r²SCAN) used 6.9 vCPU-minutes.", "Of these, the runs added for the analysis of the Fermi level (methods run: r²SCAN) used 10 vCPU-minutes.", "A calculation may also rest on runs that weren't added for it."]}}